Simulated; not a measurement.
{"material": "MgS₀.₅Te₀.₅/InAs₀.₉₃₇₅Sb₀.₀₆₂₅ on MgS₀.₅Te₀.₅(110)", "family": "junctions between semiconductors of different families", "design": {"substrate": "MgS0.5Te0.5", "face": "110", "first": "MgS0.5Te0.5", "second": "InAs0.9375Sb0.0625"}, "junction": "MgS₀.₅Te₀.₅/InAs₀.₉₃₇₅Sb₀.₀₆₂₅ on MgS₀.₅Te₀.₅(110)", "substrate": "MgS0.5Te0.5", "face": "110", "method": "VASP. Each layer is strained to the substrate's lattice and relaxed in r²SCAN+rVV10. Its band edges are HSE06's, plus the shift that spin–orbit coupling gives the valence edge in r²SCAN. A superlattice of the two, relaxed in r²SCAN, lines them up. An alloy's conduction edge is the centre of its lowest unfolded valley. Its valence edge comes from the centre of its cell's three top levels, split again by the standard three-band formula, with its parents' calculated splitting under this strain and the cell's own strength of spin–orbit coupling.", "check_against_measurements": {"summary": "Against 14 measured junctions between families, the barrier for holes missed by 0.38 eV on average and by up to 0.75. Ten have germanium or its tin alloy as one side, six of them from one laboratory, and all ten steps came out too large in size. Only two join a III–V to a II–VI, and both came out about 0.2 eV too small. The other two, with silicon and copper chloride, came out 0.6 eV too small, and silicon-rich layers were left out of these rules after that was seen. Ten were measured on (001), where the offset depends on the interface's make-up, and all were calculated on (110). Barriers for electrons missed by 0.34 on average, their changes were no better than predicting none, and the gaps weren't scored.", "properties": {"barrier for holes": {"bar": "missed, with values 0.38 eV off on average against a bar of 0.34, though its error in a change is 0.17 where predicting no change has 0.49", "least_change_taken_as_resolved": "0.65 eV"}}, "failed": {"barrier for electrons": "an error in a change of 0.34 eV, against a bar of 0.17 and 0.33 for predicting no change"}}, "limits": "The atoms are at rest and the interfaces abrupt. Each layer is taken as coherent and uniform, whether or not it could be grown so. This method's gaps are mostly too small, by up to about 0.3 eV in cubic III–V compounds, 0.5 in cubic II–VI ones and 0.9 in ZnO, so it can close a narrow gap that is really open. Real interfaces between families mix and dope each other, which is left out. Against the centre of the top levels in cells of 256 atoms, in r²SCAN without spin–orbit coupling, an alloy's valence edge was mostly within 0.04 eV, but up to 0.12 too low in alloys of very unlike anions, whose highest, partly localised level lay up to 0.18 above it. The small cell also mixes the valleys, so the conduction edge can lie 0.3 eV above the cell's lowest level, and is then uncertain by about 0.1.", "definition": "A barrier is the step in energy that a carrier meets in passing from the first layer into the second, as the mean of the superlattice's two interfaces. For electrons it is the second layer's conduction edge less the first's, and for holes the first layer's valence edge less the second's.", "barriers_eV": {"HSE06": {"electrons": -1.501, "holes": -1.167}, "HSE06 with spin–orbit coupling": {"electrons": -1.501, "holes": -1.131}}, "alignment_as_calculated": "of type I, with both carriers in the second layer", "first_layer": {"material": "MgS0.5Te0.5", "cell": "one special quasirandom structure of 32 atoms", "unstrained_a_by_Vegards_law_A": 6.049, "mean_strain_in_plane_percent": 0.0, "strain_along_growth_axis_percent": -0.21, "mean_tensile_stress_in_plane_GPa": 0.3, "mean_bond_lengths_A": {"Mg–S": 2.484, "Mg–Te": 2.769}, "band_gap_eV": {"HSE06": 3.018, "HSE06 with spin–orbit coupling": 2.857}, "HSE06_valleys_above_conduction_edge_eV": {"Γ": [0.0], "X": [0.39, 0.39, 0.35], "Δ": [0.57, 0.57, 0.51], "L": [1.24, 1.23, 1.24, 1.25]}, "splitting_of_top_two_valence_bands_from_its_parents_under_this_strain_eV": 0.0, "small_cells_own_highest_level_above_the_valence_edge_eV": 0.1, "structure_before_relaxing": {"cell_A": [[8.555, 0.0, 0.0], [0.0, 12.098, 0.0], [0.0, 0.0, 8.555]], "symbols": ["Mg", "S", "Mg", "S", "Mg", "S", "Mg", "S", "Mg", "Te", "Mg", "S", "Mg", "S", "Mg", "Te", "Mg", "Te", "Mg", "S", "Mg", "S", "Mg", "Te", "Mg", "Te", "Mg", "Te", "Mg", "Te", "Mg", "Te"], "positions_A": [[0.0, 0.0, 1.069], [0.0, 1.512, 3.208], [2.139, 3.024, 3.208], [2.139, 4.537, 1.069], [0.0, 0.0, 5.347], [0.0, 1.512, 7.485], [2.139, 3.024, 7.485], [2.139, 4.537, 5.347], [0.0, 6.049, 1.069], [0.0, 7.561, 3.208], [2.139, 9.074, 3.208], [2.139, 10.586, 1.069], [0.0, 6.049, 5.347], [0.0, 7.561, 7.485], [2.139, 9.074, 7.485], [2.139, 10.586, 5.347], [4.277, 0.0, 1.069], [4.277, 1.512, 3.208], [6.416, 3.024, 3.208], [6.416, 4.537, 1.069], [4.277, 0.0, 5.347], [4.277, 1.512, 7.485], [6.416, 3.024, 7.485], [6.416, 4.537, 5.347], [4.277, 6.049, 1.069], [4.277, 7.561, 3.208], [6.416, 9.074, 3.208], [6.416, 10.586, 1.069], [4.277, 6.049, 5.347], [4.277, 7.561, 7.485], [6.416, 9.074, 7.485], [6.416, 10.586, 5.347]]}, "structure_after_relaxing": {"cell_A": [[8.555, 0.0, 0.0], [0.0, 12.098, 0.0], [0.0, 0.0, 8.536]], "symbols": ["Mg", "S", "Mg", "S", "Mg", "S", "Mg", "S", "Mg", "Te", "Mg", "S", "Mg", "S", "Mg", "Te", "Mg", "Te", "Mg", "S", "Mg", "S", "Mg", "Te", "Mg", "Te", "Mg", "Te", "Mg", "Te", "Mg", "Te"], "positions_A": [[0.199, 0.221, 1.056], [0.077, 1.622, 3.129], [1.945, 3.225, 3.187], [2.069, 4.442, 1.011], [0.032, 0.434, 5.341], [0.07, 1.624, 7.537], [2.114, 3.031, 7.507], [2.049, 4.399, 5.405], [0.0, 5.833, 0.89], [0.059, 7.449, 3.15], [2.139, 9.274, 2.999], [2.077, 10.699, 0.993], [0.176, 6.005, 5.52], [0.071, 7.435, 7.533], [1.946, 9.053, 7.672], [2.082, 10.673, 5.401], [4.085, 0.034, 0.88], [4.208, 1.624, 3.151], [6.609, 3.0, 2.973], [6.487, 4.418, 0.977], [4.265, 0.233, 5.564], [4.212, 1.658, 7.559], [6.44, 2.827, 7.63], [6.463, 4.411, 5.364], [4.281, 5.619, 1.036], [4.214, 7.436, 3.13], [6.41, 9.094, 3.216], [6.475, 10.719, 1.005], [4.055, 5.813, 5.342], [4.23, 7.468, 7.522], [6.629, 8.873, 7.482], [6.487, 10.726, 5.419]]}}, "second_layer": {"material": "InAs0.9375Sb0.0625", "cell": "one special quasirandom structure of 32 atoms", "unstrained_a_by_Vegards_law_A": 6.114, "mean_strain_in_plane_percent": -1.06, "strain_along_growth_axis_percent": 0.81, "mean_tensile_stress_in_plane_GPa": -1.2, "mean_bond_lengths_A": {"In–As": 2.629, "In–Sb": 2.756}, "band_gap_eV": {"HSE06": 0.349, "HSE06 with spin–orbit coupling": 0.225}, "HSE06_valleys_above_conduction_edge_eV": {"Γ": [0.0], "L": [1.22, 1.22, 1.04, 1.04], "X": [1.69, 1.69, 1.59], "Δ": [1.74, 1.74, 1.64]}, "splitting_of_top_two_valence_bands_from_its_parents_under_this_strain_eV": 0.074, "small_cells_own_highest_level_above_the_valence_edge_eV": -0.003, "structure_before_relaxing": {"cell_A": [[8.555, 0.0, 0.0], [0.0, 12.098, 0.0], [0.0, 0.0, 8.702]], "symbols": ["In", "As", "In", "As", "In", "As", "In", "As", "In", "As", "In", "As", "In", "As", "In", "As", "In", "As", "In", "As", "In", "As", "In", "As", "In", "As", "In", "As", "In", "As", "In", "Sb"], "positions_A": [[0.0, 0.0, 1.088], [0.0, 1.512, 3.263], [2.139, 3.024, 3.263], [2.139, 4.537, 1.088], [0.0, 0.0, 5.439], [0.0, 1.512, 7.614], [2.139, 3.024, 7.614], [2.139, 4.537, 5.439], [0.0, 6.049, 1.088], [0.0, 7.561, 3.263], [2.139, 9.074, 3.263], [2.139, 10.586, 1.088], [0.0, 6.049, 5.439], [0.0, 7.561, 7.614], [2.139, 9.074, 7.614], [2.139, 10.586, 5.439], [4.277, 0.0, 1.088], [4.277, 1.512, 3.263], [6.416, 3.024, 3.263], [6.416, 4.537, 1.088], [4.277, 0.0, 5.439], [4.277, 1.512, 7.614], [6.416, 3.024, 7.614], [6.416, 4.537, 5.439], [4.277, 6.049, 1.088], [4.277, 7.561, 3.263], [6.416, 9.074, 3.263], [6.416, 10.586, 1.088], [4.277, 6.049, 5.439], [4.277, 7.561, 7.614], [6.416, 9.074, 7.614], [6.416, 10.586, 5.439]]}, "structure_after_relaxing": {"cell_A": [[8.555, 0.0, 0.0], [0.0, 12.098, 0.0], [0.0, 0.0, 8.717]], "symbols": ["In", "As", "In", "As", "In", "As", "In", "As", "In", "As", "In", "As", "In", "As", "In", "As", "In", "As", "In", "As", "In", "As", "In", "As", "In", "As", "In", "As", "In", "As", "In", "Sb"], "positions_A": [[0.005, 0.009, 1.09], [0.014, 1.53, 3.25], [2.139, 3.06, 3.257], [2.139, 4.526, 1.09], [0.087, 0.092, 5.448], [0.014, 1.53, 7.646], [2.139, 3.06, 7.639], [2.139, 4.53, 5.448], [0.012, 6.033, 1.09], [0.02, 7.524, 3.254], [2.139, 9.084, 3.265], [2.139, 10.575, 1.09], [-0.001, 6.056, 5.448], [0.02, 7.524, 7.642], [2.139, 9.084, 7.631], [2.139, 10.573, 5.448], [4.272, 0.009, 1.09], [4.263, 1.53, 3.25], [6.416, 3.037, 3.27], [6.416, 4.525, 1.09], [4.19, 0.092, 5.448], [4.263, 1.53, 7.646], [6.416, 3.037, 7.626], [6.416, 4.527, 5.448], [4.265, 6.033, 1.09], [4.257, 7.524, 3.254], [6.416, 9.002, 3.179], [6.416, 10.582, 1.09], [4.278, 6.056, 5.448], [4.257, 7.524, 7.642], [6.416, 9.002, 7.717], [6.416, 10.573, 5.448]]}}, "superlattice_before_relaxing": {"cell_A": [[8.555, 0.0, 0.0], [0.0, 12.098, 0.0], [0.0, 0.0, 34.506]], "symbols": ["Mg", "S", "Mg", "S", "Mg", "S", "Mg", "S", "Mg", "Te", "Mg", "S", "Mg", "S", "Mg", "Te", "Mg", "Te", "Mg", "S", "Mg", "S", "Mg", "Te", "Mg", "Te", "Mg", "Te", "Mg", "Te", "Mg", "Te", "Mg", "S", "Mg", "S", "Mg", "S", "Mg", "S", "Mg", "Te", "Mg", "S", "Mg", "S", "Mg", "Te", "Mg", "Te", "Mg", "S", "Mg", "S", "Mg", "Te", "Mg", "Te", "Mg", "Te", "Mg", "Te", "Mg", "Te", "In", "As", "In", "As", "In", "As", "In", "As", "In", "As", "In", "As", "In", "As", "In", "As", "In", "As", "In", "As", "In", "As", "In", "As", "In", "As", "In", "As", "In", "As", "In", "Sb", "In", "As", "In", "As", "In", "As", "In", "As", "In", "As", "In", "As", "In", "As", "In", "As", "In", "As", "In", "As", "In", "As", "In", "As", "In", "As", "In", "As", "In", "As", "In", "Sb"], "positions_A": [[0.199, 0.221, 1.056], [0.077, 1.622, 3.129], [1.945, 3.225, 3.187], [2.069, 4.442, 1.011], [0.032, 0.434, 5.341], [0.07, 1.624, 7.537], [2.114, 3.031, 7.507], [2.049, 4.399, 5.405], [0.0, 5.833, 0.89], [0.059, 7.449, 3.15], [2.139, 9.274, 2.999], [2.077, 10.699, 0.993], [0.176, 6.005, 5.52], [0.071, 7.435, 7.533], [1.946, 9.053, 7.672], [2.082, 10.673, 5.401], [4.085, 0.034, 0.88], [4.208, 1.624, 3.151], [6.609, 3.0, 2.973], [6.487, 4.418, 0.977], [4.265, 0.233, 5.564], [4.212, 1.658, 7.559], [6.44, 2.827, 7.63], [6.463, 4.411, 5.364], [4.281, 5.619, 1.036], [4.214, 7.436, 3.13], [6.41, 9.094, 3.216], [6.475, 10.719, 1.005], [4.055, 5.813, 5.342], [4.23, 7.468, 7.522], [6.629, 8.873, 7.482], [6.487, 10.726, 5.419], [0.199, 0.221, 9.592], [0.077, 1.622, 11.666], [1.945, 3.225, 11.723], [2.069, 4.442, 9.547], [0.032, 0.434, 13.878], [0.07, 1.624, 16.073], [2.114, 3.031, 16.043], [2.049, 4.399, 13.941], [0.0, 5.833, 9.426], [0.059, 7.449, 11.686], [2.139, 9.274, 11.535], [2.077, 10.699, 9.529], [0.176, 6.005, 14.056], [0.071, 7.435, 16.069], [1.946, 9.053, 16.208], [2.082, 10.673, 13.938], [4.085, 0.034, 9.417], [4.208, 1.624, 11.687], [6.609, 3.0, 11.509], [6.487, 4.418, 9.513], [4.265, 0.233, 14.1], [4.212, 1.658, 16.095], [6.44, 2.827, 16.166], [6.463, 4.411, 13.9], [4.281, 5.619, 9.572], [4.214, 7.436, 11.666], [6.41, 9.094, 11.752], [6.475, 10.719, 9.541], [4.055, 5.813, 13.878], [4.23, 7.468, 16.058], [6.629, 8.873, 16.018], [6.487, 10.726, 13.955], [0.005, 0.009, 18.162], [0.014, 1.53, 20.322], [2.139, 3.06, 20.329], [2.139, 4.526, 18.162], [0.087, 0.092, 22.52], [0.014, 1.53, 24.719], [2.139, 3.06, 24.712], [2.139, 4.53, 22.52], [0.012, 6.033, 18.162], [0.02, 7.524, 20.326], [2.139, 9.084, 20.338], [2.139, 10.575, 18.162], [8.554, 6.056, 22.52], [0.02, 7.524, 24.714], [2.139, 9.084, 24.703], [2.139, 10.573, 22.52], [4.272, 0.009, 18.162], [4.263, 1.53, 20.322], [6.416, 3.037, 20.342], [6.416, 4.525, 18.162], [4.19, 0.092, 22.52], [4.263, 1.53, 24.719], [6.416, 3.037, 24.699], [6.416, 4.527, 22.52], [4.265, 6.033, 18.162], [4.257, 7.524, 20.326], [6.416, 9.002, 20.251], [6.416, 10.582, 18.162], [4.278, 6.056, 22.52], [4.257, 7.524, 24.714], [6.416, 9.002, 24.79], [6.416, 10.573, 22.52], [0.005, 0.009, 26.879], [0.014, 1.53, 29.039], [2.139, 3.06, 29.046], [2.139, 4.526, 26.879], [0.087, 0.092, 31.237], [0.014, 1.53, 33.436], [2.139, 3.06, 33.428], [2.139, 4.53, 31.237], [0.012, 6.033, 26.879], [0.02, 7.524, 29.043], [2.139, 9.084, 29.054], [2.139, 10.575, 26.879], [8.554, 6.056, 31.237], [0.02, 7.524, 33.431], [2.139, 9.084, 33.42], [2.139, 10.573, 31.237], [4.272, 0.009, 26.879], [4.263, 1.53, 29.039], [6.416, 3.037, 29.059], [6.416, 4.525, 26.879], [4.19, 0.092, 31.237], [4.263, 1.53, 33.436], [6.416, 3.037, 33.416], [6.416, 4.527, 31.237], [4.265, 6.033, 26.879], [4.257, 7.524, 29.043], [6.416, 9.002, 28.968], [6.416, 10.582, 26.879], [4.278, 6.056, 31.237], [4.257, 7.524, 33.431], [6.416, 9.002, 33.507], [6.416, 10.573, 31.237]]}, "superlattice_after_relaxing": {"cell_A": [[8.555, 0.0, 0.0], [0.0, 12.098, 0.0], [0.0, 0.0, 34.506]], "symbols": ["Mg", "S", "Mg", "S", "Mg", "S", "Mg", "S", "Mg", "Te", "Mg", "S", "Mg", "S", "Mg", "Te", "Mg", "Te", "Mg", "S", "Mg", "S", "Mg", "Te", "Mg", "Te", "Mg", "Te", "Mg", "Te", "Mg", "Te", "Mg", "S", "Mg", "S", "Mg", "S", "Mg", "S", "Mg", "Te", "Mg", "S", "Mg", "S", "Mg", "Te", "Mg", "Te", "Mg", "S", "Mg", "S", "Mg", "Te", "Mg", "Te", "Mg", "Te", "Mg", "Te", "Mg", "Te", "In", "As", "In", "As", "In", "As", "In", "As", "In", "As", "In", "As", "In", "As", "In", "As", "In", "As", "In", "As", "In", "As", "In", "As", "In", "As", "In", "As", "In", "As", "In", "Sb", "In", "As", "In", "As", "In", "As", "In", "As", "In", "As", "In", "As", "In", "As", "In", "As", "In", "As", "In", "As", "In", "As", "In", "As", "In", "As", "In", "As", "In", "As", "In", "Sb"], "positions_A": [[0.21, 0.102, 1.184], [0.066, 1.593, 3.178], [1.958, 3.175, 3.215], [2.1, 4.462, 1.074], [0.018, 0.381, 5.363], [0.064, 1.565, 7.554], [2.119, 2.963, 7.51], [2.066, 4.342, 5.429], [0.009, 5.789, 0.949], [0.067, 7.374, 3.226], [2.137, 9.178, 3.0], [2.1, 10.595, 0.99], [0.199, 5.944, 5.582], [0.064, 7.398, 7.564], [1.943, 9.017, 7.637], [2.075, 10.633, 5.37], [4.079, -0.053, 0.96], [4.214, 1.588, 3.178], [6.595, 2.972, 2.955], [6.448, 4.459, 0.978], [4.256, 0.189, 5.564], [4.213, 1.591, 7.573], [6.431, 2.771, 7.65], [6.488, 4.347, 5.374], [4.264, 5.706, 0.945], [4.208, 7.369, 3.141], [6.408, 8.969, 3.29], [6.454, 10.636, 1.112], [4.084, 5.73, 5.347], [4.219, 7.412, 7.515], [6.611, 8.82, 7.49], [6.475, 10.676, 5.434], [0.186, 0.143, 9.594], [0.069, 1.587, 11.633], [1.949, 3.175, 11.694], [2.071, 4.396, 9.532], [0.006, 0.38, 13.816], [0.034, 1.53, 16.035], [2.125, 2.901, 15.966], [2.056, 4.33, 13.912], [0.0, 5.785, 9.441], [0.066, 7.369, 11.724], [2.135, 9.194, 11.501], [2.075, 10.636, 9.509], [0.19, 5.941, 14.115], [0.036, 7.464, 16.066], [1.944, 9.022, 16.079], [2.07, 10.655, 13.845], [4.084, -0.035, 9.424], [4.212, 1.582, 11.681], [6.603, 2.969, 11.513], [6.48, 4.378, 9.514], [4.265, 0.17, 14.08], [4.247, 1.552, 16.108], [6.431, 2.772, 16.17], [6.489, 4.348, 13.906], [4.278, 5.576, 9.579], [4.204, 7.357, 11.697], [6.409, 8.989, 11.756], [6.465, 10.64, 9.564], [4.084, 5.703, 13.9], [4.265, 7.518, 15.979], [6.634, 8.965, 16.048], [6.48, 10.685, 13.909], [0.013, 0.04, 18.225], [0.013, 1.614, 20.333], [2.133, 3.15, 20.282], [2.13, 4.476, 18.029], [0.085, 0.145, 22.516], [0.016, 1.6, 24.711], [2.137, 3.14, 24.687], [2.143, 4.61, 22.488], [0.019, 5.983, 18.24], [0.016, 7.617, 20.289], [2.139, 9.187, 20.317], [2.121, 10.611, 18.105], [8.555, 6.139, 22.49], [0.024, 7.593, 24.697], [2.139, 9.157, 24.717], [2.144, 10.636, 22.528], [4.27, -0.004, 18.214], [4.266, 1.613, 20.301], [6.423, 3.134, 20.365], [6.431, 4.483, 18.125], [4.193, 0.162, 22.495], [4.262, 1.606, 24.693], [6.419, 3.111, 24.709], [6.414, 4.613, 22.542], [4.267, 5.933, 18.321], [4.262, 7.612, 20.331], [6.415, 9.121, 20.163], [6.439, 10.628, 18.015], [4.279, 6.151, 22.528], [4.255, 7.595, 24.731], [6.417, 9.07, 24.774], [6.412, 10.624, 22.488], [0.007, 0.091, 26.885], [0.008, 1.572, 29.079], [2.134, 3.105, 29.051], [2.134, 4.58, 26.879], [0.082, 0.16, 31.313], [0.043, 1.56, 33.54], [2.124, 3.101, 33.342], [2.14, 4.629, 31.207], [0.015, 6.103, 26.865], [0.014, 7.615, 29.016], [2.139, 9.166, 29.069], [2.138, 10.655, 26.889], [8.557, 6.154, 31.207], [0.046, 7.455, 33.483], [2.132, 9.033, 33.359], [2.147, 10.645, 31.272], [4.271, 0.087, 26.856], [4.269, 1.586, 29.03], [6.42, 3.102, 29.076], [6.42, 4.59, 26.894], [4.193, 0.19, 31.256], [4.237, 1.587, 33.472], [6.432, 3.005, 33.323], [6.414, 4.618, 31.239], [4.262, 6.092, 26.887], [4.264, 7.613, 29.029], [6.416, 9.109, 28.958], [6.418, 10.664, 26.853], [4.274, 6.167, 31.229], [4.226, 7.446, 33.517], [6.415, 8.862, 33.406], [6.405, 10.628, 31.27]]}, "run_times": ["r²SCAN+rVV10 relaxation of a strained layer in VASP, 2 runs (32 atoms): 2,414 to 2,888 s each on 16 vCPUs (AMD EPYC).", "r²SCAN and HSE06 levels of a strained layer in VASP, 2 runs (32 atoms): 1,195 to 3,252 s each on 16 vCPUs (AMD EPYC).", "r²SCAN levels of a strained layer, without and with spin–orbit coupling, in VASP, 2 runs (32 atoms): 632 to 989 s each on 16 vCPUs (AMD EPYC).", "r²SCAN relaxation of the superlattice in VASP (128 atoms): 3,943 s on 60 vCPUs (AMD EPYC)."]}